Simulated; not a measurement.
{"formula": "YAg2Ga2", "space_group": "I4/mmm", "property": "electric field gradients and quadrupole couplings", "method": {"name": "r²SCAN", "program": "dft", "known_error": "In our tests on 74 crystals, 83 quadrupole couplings of various elements lay typically 10% from the measured ones, and within 25% four times in five, though small ones can be far off."}, "notes": ["The gradients are for atoms at rest. Vzz is the tensor's principal value of largest size. A coupling is the size of eQVzz/h, for the isotope's tabulated quadrupole moment Q (Stone, IAEA, INDC(NDS)-0833, 2021)."], "caution": "Some of these results are doubtful; see the notes after them.", "values": {"sites": {"Y": {"Vzz_1e21_V_per_m2": 3.31, "asymmetry": 0.0}, "Ag": {"Vzz_1e21_V_per_m2": null}, "Ga": {"Vzz_1e21_V_per_m2": 1.43, "asymmetry": 0.0, "Vzz_axis": "along c (towards a neighbouring Ga)", "isotope": "69Ga", "quadrupole_coupling_size_MHz": 5.92, "highest_NQR_line_MHz": 2.96}}}, "structure": {"cell": {"a": 4.258, "c": 10.782}, "sites": [["Y", "2a", 0, 0, 0], ["Ag", "4d", 0, 0.5, 0.25], ["Ga", "4e", 0, 0, 0.389]], "relaxed_in": "r²SCAN", "starting_structure": "a calculated one from the Open Quantum Materials Database"}, "ground_state": {"method": "r²SCAN", "program": "dft", "energy_above_hull_meV_per_atom": 67, "magnetic_order": "none"}, "notes_on_the_results": {"notes": ["In 10²¹ V/m², Vzz comes out as −0.48 (asymmetry 0.00) at Ag. That isn't given as a value, since it changes much with the k-points.", "By Löwdin's projections, Ga's p orbital along the axis of Vzz holds 0.84 electrons, and the two across it 0.94 each on average. These counts move charge from anions to cations, so they compare only between sites with like neighbours, and to about 0.03 electron. In our tests an imbalance of under 0.2 electron followed the gradient poorly.", "At Y, a coarser mesh of k-points may change the gradient by up to a quarter, or by 0.04 × 10²¹ V/m² where it is small."]}, "run_times": {"this_property": ["r²SCAN single point with electric field gradients, 2 runs (5 atoms): 13 s (1,944 k-points) and 30 s (4,000 k-points) on 4 vCPUs (AMD EPYC).", "r²SCAN single point (5 atoms, 864 k-points): 13 s on 4 vCPUs (AMD EPYC).", "Together these used 3.7 vCPU-minutes."]}}